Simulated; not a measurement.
{"formula": "C5H13NO", "space_group": "P2_12_12_1", "property": "relaxed structure and formation energy", "method": {"name": "r²SCAN+rVV10", "program": "dft", "known_error": "On molecular and organic crystals with hydrogen in our tests, none with a Hubbard U, it put 14 formation energies 0.1 eV per atom below their measured enthalpies, and made volumes 5% too small, on average. Its competing phases and elements may have used any of our builds. Put on one zero, their energies agreed within 0.13 meV per atom in nine of ten, but about one magnetic run in fifty ended in another state."}, "notes": ["The hull is built from a list of measured and predicted phases of these elements, in the same method. Most of those were relaxed by a learned potential and then loosely by DFT, which in a few left the potential's cell as it was.", "The formation energy leaves out zero-point energy, which matters with so much hydrogen, and in our tests those of compounds rich in N–H bonds lay 0.06 to 0.19 eV per atom below their measured enthalpies.", "The cohesive energy is relative to free atoms, and not to free molecules.", "An organic compound can lie far above the hull and still keep, since its bonds change only over high barriers.", "The groups are judged by their atoms' distances, and leave out bonds to metals.", "A label such as C1 counts that element's sites, in the structure's order.", "The formation energy is relative to graphite, H₂ molecules, O₂ molecules and N₂ molecules.", "In a crystal of molecules, the gap in r²SCAN+rVV10 was typically 35 to 45% narrower than by G₀W₀ in our tests."], "values": {"formation_energy_eV_per_atom": -0.284, "energy_above_hull_meV_per_atom": 81, "cohesive_energy_eV_per_atom": 4.11, "band_gap_eV": 5.84, "gap_is_direct": false, "least_direct_gap_eV": 5.87, "density_g_per_cm3": 1.16, "volume_Å3_per_atom": 7.39, "magnetic_order": "none", "covalent_groups_of_non_metals_per_formula_unit": {"C5H13NO": 1}, "dimensions_of_bonding": 0, "is_polar": false, "nearest_neighbours_Å": {"H–O": 1.01, "H–N": 1.02, "C–H": 1.09}, "neighbours": {"C1": "2 H at 1.09 and 1.10 Å (107° apart), 1 O at 1.41 Å and 1 C at 1.52 Å (O–C–C 111°)", "C2": "1 H at 1.10 Å and 3 C (2 at 1.53 and 1 at 1.54 Å)", "C3 and C4": "3 H at 1.09 Å and 1 C at 1.53 Å", "C5": "1 H at 1.10 Å, 1 N at 1.47 Å and 2 C at 1.52 and 1.54 Å", "H1, H2, H3, H4, H5, H8, H9, H10, H11 and H13": "1 C at 1.09 to 1.10 Å", "H6": "1 O at 1.01 Å, facing 1 N at 1.70 Å (O–H···N 171°)", "H7": "1 N at 1.02 Å, facing 1 O at 2.00 Å (N–H···O 162°)", "H12": "1 N at 1.02 Å, facing 1 O at 2.22 Å (N–H···O 113°)", "O": "1 H at 1.01 Å and 1 C at 1.41 Å", "N": "2 H at 1.02 Å (106° apart) and 1 C at 1.47 Å"}, "lowest_mixture_of_other_formulas": [{"formula": "CH4", "space_group": "I-43m", "share_of_atoms": 0.5, "formation_energy_eV_per_atom": -0.258, "structure_is_from": "the Materials Project"}, {"formula": "NH3·H2O", "space_group": "Pbca", "share_of_atoms": 0.35, "formation_energy_eV_per_atom": -0.675}, {"formula": "C", "share_of_atoms": 0.15}], "energy_above_that_mixture_meV_per_atom": 81}, "measured": ["Measured at 100 K: a = 4.815 Å, b = 8.518 Å and c = 15.624 Å (Dittrich et al., Acta Crystallographica C, 2006; COD 2015645). The relaxed volume is 7.7% smaller. In the measured cell, the relaxed fractional coordinates put every atom but H within 0.12 Å of its measured place, and every H within 0.23 Å. A measured place of H is often rough, above all where it was found with X-rays, which hardly see H and put it too near the atom that it is bonded to.", "Measured: volume 8.01 Å³/atom (100 K, diffraction)."], "structure": {"cell": {"a": 4.688, "b": 8.506, "c": 14.836}, "sites": [["C", "4a", 0.1427, 0.245, 0.3512], ["C", "4a", 0.1549, 0.5284, 0.4021], ["C", "4a", 0.2233, 0.3086, 0.8833], ["C", "4a", 0.2161, 0.4839, 0.4999], ["C", "4a", 0.226, 0.5937, 0.8359], ["H", "4a", -0.0058, 0.6035, 0.8478], ["H", "4a", 0.0081, 0.8097, 0.6066], ["H", "4a", 0.0536, 0.5256, 0.0108], ["H", "4a", 0.0771, 0.0325, 0.1084], ["H", "4a", 0.0912, 0.7549, 0.1534], ["H", "4a", 0.084, 0.0592, 0.275], ["H", "4a", 0.1173, 0.4755, 0.7208], ["H", "4a", 0.1192, 0.3726, 0.5199], ["H", "4a", 0.1356, 0.5742, 0.5455], ["H", "4a", 0.1942, 0.2049, 0.4193], ["H", "4a", 0.1851, 0.7782, 0.4294], ["H", "4a", 0.2314, 0.3544, 0.204], ["H", "4a", 0.2636, 0.2692, 0.8145], ["O", "4a", 0.2437, 0.1364, 0.2865], ["N", "4a", 0.2197, 0.4537, 0.2421]], "relaxed_in": "r²SCAN+rVV10", "before_relaxation": {"source": "a measured one from the Crystallography Open Database", "space_group": "P2_12_12_1", "cell": {"a": 4.815, "b": 8.518, "c": 15.624}, "sites": [["C", "4a", 0.1361, 0.248, 0.3474], ["C", "4a", 0.1625, 0.5286, 0.4009], ["C", "4a", 0.2151, 0.3082, 0.8849], ["C", "4a", 0.2226, 0.4796, 0.4935], ["C", "4a", 0.2253, 0.5923, 0.8365], ["H", "4a", 0.002, 0.607, 0.85], ["H", "4a", 0.01, 0.813, 0.607], ["H", "4a", 0.045, 0.537, 0.002], ["H", "4a", 0.069, 0.036, 0.109], ["H", "4a", 0.084, 0.762, 0.158], ["H", "4a", 0.104, 0.074, 0.272], ["H", "4a", 0.124, 0.47, 0.73], ["H", "4a", 0.136, 0.373, 0.511], ["H", "4a", 0.165, 0.568, 0.535], ["H", "4a", 0.173, 0.203, 0.411], ["H", "4a", 0.213, 0.773, 0.431], ["H", "4a", 0.233, 0.37, 0.211], ["H", "4a", 0.25, 0.271, 0.823], ["O", "4a", 0.2344, 0.1413, 0.285], ["N", "4a", 0.2293, 0.4604, 0.2477]]}}, "notes_on_the_results": {"notes": ["DFT reaches this structure both by itself and after a learned potential has taken the relaxation's first steps. No distortion of lower symmetry was looked for, except any that an order of spins or orbitals brings, so the crystal may be unstable against one.", "Its volume ends 8% smaller than in the measured structure from which it began. The calculation leaves out thermal and zero-point expansion.", "The strongest bonds, judged by their lengths, form separate C₅H₁₃ON groups, and the shortest contact between those is H–N at 1.70 Å. Between atoms other than H it is O–N at 2.70 Å.", "Another structure of this formula, a measured one (COD 2208367) in space group P2_1/c, made of separate C₅H₁₁N and H₂O groups, lies 19 meV per atom below the crystal. That structure has a formation energy of −0.303 eV per atom and 7.4 Å³ per atom, and is listed with 80 atoms in its primitive cell. On its own mesh of k-points, that structure's gap is 5.4 eV in r²SCAN+rVV10.", "The relaxed crystal is itself among the listed phases, and the Materials Project or the COD lists a sample in its space group.", "No moments survive from a start with parallel spins.", "The band gap is indirect, from a point near k = (0.36, 0, 0) to the zone-boundary point k = (0, 0, 0.5). The least direct gap lies at a point near k = (0.11, 0, 0). Here k is in the reciprocal axes of the conventional cell."]}, "run_times": {"relaxation_and_ground_state": ["The learned potential PET-MAD, first guess at the structure, which DFT may not use (80 atoms): 49 s on 4 vCPUs (AMD EPYC).", "r²SCAN+rVV10 single point, 2 runs (80 atoms, 16 k-points, spin-polarised): 13 to 17 s each on 16 vCPUs (AMD EPYC).", "r²SCAN+rVV10 relaxation, 5 runs (80 atoms): from 12 s (16 k-points, 2 steps) to 34 s (16 k-points, 13 steps) on 16 vCPUs (AMD EPYC), summing to 1.9 min.", "r²SCAN+rVV10 single point with band energies, 3 runs (80 atoms, 16 k-points): from 17 s (bands at 12 k-points) to 52 s (bands at 87 k-points) on 16 vCPUs (AMD EPYC), summing to 93 s.", "Together these used 66 vCPU-minutes."]}}